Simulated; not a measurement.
{"material": "amorphous Cu₄₃B₃₀Ni₁₆Zr₁₁", "nominal_atomic_percent": {"B": 30.0, "Cu": 43.0, "Ni": 16.0, "Zr": 11.0}, "how_its_cells_were_made": "The learned potential PET-MAD-S 1.6 cooled 6 melts of about 100 atoms (starting temperature 2900 to 3200 K) at 81 to 87 K/ps, with its pressure corrected to DFT's, to 45% of their starting temperature, and then to 300 K in a few ps. VASP, in r²SCAN at one k-point, without spin, then relaxed each glass's atoms and volume at 0 K. So fast a quench leaves more disorder than a real glass has, and the composition may really crystallise or unmix.", "cell": "Number 1 of 6. One cell's values scatter about the glass's.", "atoms_in_the_cell": {"B": 30, "Cu": 42, "Ni": 16, "Zr": 11}, "structure": {"method": "A learned potential's quench, relaxed in r²SCAN by VASP.", "cubic_cell_side_angstrom": 10.303, "positions_angstrom": {"B": [[5.2, 0.81, 0.13], [1.84, 3.18, 7.82], [6.44, 5.9, 2.4], [0.23, 2.59, 8.24], [1.22, 1.45, 5.05], [7.61, 5.06, 8.95], [5.4, 2.87, 4.7], [2.98, 7.81, 8.98], [6.28, 9.83, 10.25], [5.57, 0.2, 3.08], [4.75, 9.27, 5.99], [5.51, 1.83, 3.38], [4.29, 5.23, 10.28], [3.38, 6.73, 10.19], [5.03, 6.37, 3.29], [3.8, 5.64, 4.31], [6.86, 6.88, 0.96], [4.0, 5.86, 6.17], [0.46, 6.12, 4.62], [3.55, 3.19, 7.71], [4.62, 4.55, 7.12], [1.47, 9.57, 0.04], [5.39, 2.49, 0.14], [9.28, 2.38, 9.46], [6.17, 8.19, 0.18], [10.15, 6.32, 3.05], [6.78, 2.96, 3.69], [1.2, 7.34, 3.59], [0.57, 4.32, 7.93], [8.77, 7.98, 6.46]], "Cu": [[6.04, 1.14, 8.62], [0.4, 0.82, 9.35], [2.15, 3.02, 1.83], [7.26, 2.95, 9.45], [5.37, 2.5, 6.7], [7.69, 4.26, 2.48], [9.34, 4.64, 4.4], [9.94, 2.16, 1.2], [0.07, 4.55, 1.97], [8.53, 9.36, 5.0], [0.83, 2.97, 3.76], [9.6, 8.44, 3.0], [9.5, 1.16, 5.43], [8.06, 6.29, 7.26], [6.6, 8.01, 6.14], [8.84, 2.42, 3.44], [9.92, 8.68, 9.31], [0.88, 3.76, 10.01], [3.14, 7.17, 2.8], [7.74, 2.91, 5.72], [5.12, 9.25, 8.26], [1.14, 7.66, 7.66], [0.22, 3.21, 6.1], [0.06, 5.72, 6.52], [2.51, 5.13, 0.95], [7.21, 0.82, 4.28], [1.69, 9.11, 2.6], [8.85, 4.41, 0.21], [2.59, 1.19, 3.58], [8.5, 1.49, 7.59], [6.61, 0.15, 6.51], [9.93, 9.69, 7.12], [8.27, 0.43, 9.71], [3.84, 0.71, 7.14], [4.19, 1.39, 1.82], [8.25, 6.83, 9.8], [10.0, 9.97, 1.13], [3.98, 9.36, 3.37], [7.67, 8.79, 8.21], [8.02, 8.8, 0.9], [1.41, 1.22, 7.08], [0.13, 0.55, 3.32]], "Ni": [[2.24, 6.56, 5.4], [1.82, 0.76, 1.28], [4.92, 6.7, 1.21], [8.44, 6.44, 2.08], [1.9, 5.18, 3.41], [8.47, 6.86, 4.72], [6.64, 4.35, 7.45], [4.87, 3.82, 9.06], [4.72, 0.76, 4.92], [0.19, 7.97, 5.39], [2.31, 9.59, 8.51], [6.39, 4.9, 0.41], [8.95, 3.9, 7.97], [4.58, 7.49, 4.95], [10.19, 5.9, 8.94], [3.6, 7.82, 7.06]], "Zr": [[7.07, 1.47, 1.58], [3.11, 3.5, 5.36], [4.67, 4.06, 2.44], [5.53, 6.57, 8.65], [2.61, 5.44, 8.28], [0.89, 7.21, 0.77], [3.09, 1.78, 9.61], [6.57, 8.29, 3.21], [6.24, 5.2, 5.03], [3.89, 9.1, 0.6], [2.22, 9.43, 5.47]]}}, "density": {"method": "The volume that VASP's r²SCAN gave after the learned potential's quench.", "known_error": "Against 31 measured amorphous metals it was 3% high on average, and its root-mean-square error in a change was 9%.", "g_per_cm3": 7.49}, "resistivity": {"method": "Calculated by the Kubo–Greenwood formula, in r²SCAN without spin, by our plane-wave PAW DFT code, at 500 eV on a shifted 3×3×3 mesh. The formula's delta function is broadened to a half-width of 0.1 eV at 1/e of its height. The conductivity is averaged over the axes. The structure is VASP's relaxed one, with no thermal motion, so the temperature enters only by the Fermi function. Spin–orbit coupling, localisation beyond the cell, and a real sample's impurities, voids and surfaces are left out.", "known_error": "It narrowly missed our bar on 93 measured amorphous metals with under 40% of Mn, Fe and Co. It was about 10% low on average, and the root-mean-square error of the logarithm was 26% (32% among films), against 53% for one constant. By a split made afterwards, the 71 that are based on transition metals give 21% against 28%, with 83% of clearly different pairs in the right order, where our bar is 85%. All ten that measure over 300 µΩ cm came out at 0.4 to 0.7 of that. Only one of the 93 held nitrogen, and none was a boride or phosphide of an early transition metal.", "at_300_k_microohm_cm": 176.0, "at_other_broadenings_microohm_cm": {"0.05 eV": 194.0, "0.2 eV": 169.0, "0.4 eV": 163.0}, "notes_on_the_results": {"cautions": ["Among the checked alloys that were calculated at 100 to 200 µΩ cm, one constant did as well as this method (22%), so a small difference from another such alloy may not be real."]}}, "density_of_states": {"method": "Our sums over the same levels, in r²SCAN without spin, by our plane-wave PAW DFT code, each broadened by exp(−x²/s²) with s = 0.15 eV, and counting both spins.", "known_error": "It wasn't checked against measurements. A measured Sommerfeld coefficient is larger than the bare one, by the electrons' coupling to vibrations and spins.", "at_the_fermi_level_per_ev_and_atom": 0.37}, "run_times": ["r²SCAN ground state and Kubo–Greenwood sums in our DFT code (99 atoms): 176 s on 16 vCPUs (AMD EPYC)."]}